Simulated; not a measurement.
{"formula": "PdAgAuIn", "space_group": "F-43m", "property": "orbital make-up of the electronic states", "method": {"name": "r²SCAN, with Löwdin's projections of the states", "program": "our DFT code", "known_error": "In our tests on 61 crystals, our DFT code and VASP agreed within 0.05 eV on a centre and 1 point on a share nine times in ten, but another choice of orbitals often changes a share by 10 to 60% of itself, and typically moves a centre by 0.1 eV, or by 0.3 for an early metal's d and 0.7 for a metal's p."}, "notes": ["Our DFT code projects the states on free atoms' orbitals, made orthogonal by Löwdin's method, and our own script averages over energy, so counts and shares are approximate.", "A shell's centre is the mean energy of the middle 80% of its filled states, over all its element's atoms, and its marks are the means around their 10% and 90% points. Its count includes its share of the bonds, so a formally empty shell has one too.", "Energies are from the Fermi level, and states are counted down to −12 eV, or −17 for In 5s and In 5p. A shell may have gaps between its marks, so its centre is a mean and needn't be a level. Weight in a distant band can pull a mark far out, and the centre too.", "Densities of states are of both spins, and are converged to about 5%, except beside narrow peaks and in dips. Those at the Fermi level are averaged over about 0.1 eV, so beside a steep edge they take in its tail.", "The rest of the states lies in shells that aren't named, such as most elements' outer s, or in no orbital, as between the atoms. Most metals' empty p shells aren't projected on, so their neighbours' counts and shares take in part of that weight.", "These states are calculated without spin–orbit coupling, which would split Au 5d and In 5p."], "structure": {"cell": {"a": 6.536}, "sites": [["Pd", "4a", 0, 0, 0], ["Ag", "4c", 0.25, 0.25, 0.25], ["Au", "4b", 0.5, 0.5, 0.5], ["In", "4d", 0.75, 0.75, 0.75]], "relaxed_in": "r²SCAN", "starting_structure": "a calculated one from the Open Quantum Materials Database"}, "values": {"filled_shells": {"Pd 4d": {"electrons_per_atom": 9.5, "centre_eV": -2.68, "lower_mark_eV": -4.8, "upper_mark_eV": -1.6}, "Ag 4d": {"electrons_per_atom": 9.8, "centre_eV": -4.79, "lower_mark_eV": -6.1, "upper_mark_eV": -3.1}, "Au 5d": {"electrons_per_atom": 9.7, "centre_eV": -4.92, "lower_mark_eV": -6.1, "upper_mark_eV": -3.2}, "In 5s": {"electrons_per_atom": 1.2, "centre_eV": -6.37, "lower_mark_eV": -8.5, "upper_mark_eV": -1.7}, "In 5p": {"electrons_per_atom": 2.4, "centre_eV": -3.65, "lower_mark_eV": -6.6, "upper_mark_eV": -0.5}}, "states_at_the_fermi_level_per_eV_per_atom": 0.31, "mean_states_per_eV_per_atom_in_ranges_from_the_fermi_level": {"−1.5 to 0 eV": 0.36, "−0.3 to 0 eV": 0.32, "0 to 0.3 eV": 0.31, "0 to 1.5 eV": 0.27}, "shares_at_the_fermi_level_percent": {"In 5p": 37, "Pd 4d": 20, "In 5s": 8, "Au 5d": 6, "Ag 4d": 5, "the rest": 24}, "states_at_the_fermi_level_per_eV_per_atom_of_its_element": {"Pd 4d": 0.24, "Ag 4d": 0.059, "Au 5d": 0.079, "In 5s": 0.1, "In 5p": 0.45}}, "ground_state": {"method": "r²SCAN", "program": "our DFT code", "energy_above_hull_meV_per_atom": 41, "magnetic_order": "none"}, "notes_on_the_results": {"notes": ["Within 1.5 eV of the Fermi level the density of states, per eV and atom and averaged over about 0.1 eV, is highest (0.45) at −1.15 eV. Within 1.5 eV of the Fermi level it is lowest (0.23) at the upper end of that range."]}, "run_times": {"this_property": ["Our DFT code, r²SCAN single point with density of states (4 atoms, 10×10×10 k-mesh, 17×17×17 k-mesh for the density of states): 42 s on 4 vCPUs (Intel Xeon)."]}}